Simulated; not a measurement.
{"formula": "Li5ReO6", "space_group": "C2/m", "property": "electronic permittivity and Born charges", "method": {"name": "HSE06 perturbation theory, with the ions held, on the structure from r²SCAN", "program": "dft", "known_error": "In our tests of HSE06 on 19 crystals without moments, the electronic permittivity was typically 2% from the measured one, and at worst 35% too low."}, "notes": ["The indices and the reflectance, at normal incidence, hold well below the gap and above the vibrations, and the polarisability is by Clausius and Mossotti's relation. A single permittivity is a mean over directions, and the single index and the reflectance follow from the mean electronic permittivity. The principal indices are listed lowest first, and the birefringence is their spread.", "Tensors have x along a and y in the plane of a and b, and a Born tensor is that of the atom at its site's listed position, with a row for each direction of the field. An element's sites are numbered in the structure's order.", "The structure's stability wasn't tested in HSE06.", "The values leave out spin–orbit coupling.", "The remaining notes are on the crystal's structure and ground state.", "The gap in r²SCAN is typically 20 to 30% too narrow, by our tests."], "structure": {"cell": {"a": 5.029, "b": 8.676, "c": 4.997, "beta": 110.03}, "sites": [["Li", "2a", 0, 0, 0], ["Li", "4g", 0, 0.3233, 0], ["Li", "4h", 0, 0.1663, 0.5], ["Re", "2d", 0, 0.5, 0.5], ["O", "4i", 0.2717, 0, 0.7266], ["O", "8j", 0.2304, 0.3468, 0.734]], "relaxed_in": "r²SCAN", "starting_structure": "a measured one from the Crystallography Open Database"}, "values": {"electronic_permittivity": 3.92, "refractive_index": 1.98, "principal_refractive_indices": [1.942, 1.993, 2.005], "birefringence": 0.063, "reflectance_below_the_gap": 0.108, "electronic_polarisability_Å3_per_formula_unit": 12.1, "electronic_permittivity_tensor": [[4.01, 0, -0.05], [0, 3.97, 0], [-0.05, 0, 3.78]], "born_charges_e": [{"site": "Li1", "mean": 1.2, "tensor": [[1.51, 0, 0.09], [0, 0.47, 0], [0.09, 0, 1.63]]}, {"site": "Li2", "mean": 1.25, "tensor": [[0.78, 0, -0.05], [0, 1.31, 0], [-0.03, 0, 1.65]]}, {"site": "Li3", "mean": 1.02, "tensor": [[1.33, 0, 0.04], [0, 1.32, 0], [-0.01, 0, 0.39]]}, {"site": "Re", "mean": 7.11, "tensor": [[7.4, 0, -0.06], [0, 7.33, 0], [-0.1, 0, 6.6]]}, {"site": "O1", "mean": -2.11, "tensor": [[-2.99, 0, 1.05], [0, -1.29, 0], [0.97, 0, -2.04]]}, {"site": "O2", "mean": -2.16, "tensor": [[-1.79, 0.73, -0.53], [0.66, -2.62, 0.92], [-0.46, 0.8, -2.06]]}]}, "ground_state": {"method": "r²SCAN", "program": "dft", "energy_above_hull_meV_per_atom": 0, "magnetic_order": "none"}, "run_times": {"this_property": ["HSE06 single point (12 atoms, 36 k-points): 9 s on 16 vCPUs (AMD EPYC).", "HSE06 DFPT permittivity and Born charges with their ground state (12 atoms, 36 k-points, further k-points of its own for the field's response): 26 s on 16 vCPUs (AMD EPYC).", "Together these used 9.3 vCPU-minutes."]}}